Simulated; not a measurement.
{"formula": "Sc5Mg2RuIr2", "space_group": "P4/mbm", "property": "Mössbauer parameters", "of": {"nucleus": "99Ru"}, "method": {"name": "r²SCAN", "program": "dft", "known_error": "In our tests its isomer shifts missed 11 measured ones by 0.06 mm/s on average, of a range of 1.9."}, "notes": ["The parameters are for atoms at rest. Velocities are for the γ ray of 89.4 keV. The coupling is eQVzz, for the excited level's tabulated quadrupole moment Q of +231 mb (Stone, IAEA, INDC(NDS)-0833, 2021).", "The isomer shift is against Ru metal, from the density at the nucleus by a straight line that is fitted to the measured shifts of 11 sites. Four of those are complex ions, which we calculated in salts of our own choice. We haven't compared this nucleus's calculated couplings with measured ones.", "Spin–orbit coupling is left out, which can move the gradients at and beside Ir. In our tests it moved some heavy elements' by next to nothing, and Bi's in Bi₂Se₃ by over half."], "values": {"sites": {"Ru": {"isomer_shift_mm_per_s": 0.18, "quadrupole_coupling_mm_per_s": -0.98, "Vzz_1e21_V_per_m2": -12.7, "asymmetry": 0, "Vzz_axis": "along c"}}}, "structure": {"cell": {"a": 11.133, "c": 3.255}, "sites": [["Sc", "2c", 0, 0.5, 0.5], ["Sc", "8j", 0.0587, 0.1922, 0.5], ["Mg", "4g", 0.1818, 0.6818, 0], ["Ru", "2a", 0, 0, 0], ["Ir", "4g", 0.3656, 0.8656, 0]], "relaxed_in": "r²SCAN", "starting_structure": "a calculated one from the Alexandria database"}, "ground_state": {"method": "r²SCAN", "program": "dft", "energy_above_hull_meV_per_atom": 116, "magnetic_order": "none"}, "notes_on_the_results": {"notes": ["By Löwdin's projections, Ru's d orbitals hold 7.67 electrons, and dxy + dx²−y² − (dxz + dyz)/2 − dz² is +0.02, with z along the axis of Vzz. These counts move charge from anions to cations, so they compare only between sites with like neighbours, and to about 0.03 electron. A positive imbalance makes Vzz more positive, but uneven p orbitals, which aren't counted, often outweigh it."]}, "run_times": {"this_property": ["r²SCAN single point with electric field gradients, 2 runs (20 atoms): 27 s (256 k-points) and 32 s (500 k-points) on 16 vCPUs (Intel Xeon).", "r²SCAN single point (20 atoms, 256 k-points): 25 s on 16 vCPUs (Intel Xeon).", "Together these used 22 vCPU-minutes."]}}